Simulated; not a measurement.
{"material": "amorphous Hf₆₃Ta₁₉Y₁₂Si₆ oxide", "nominal_atomic_percent": {"Hf": 20.76, "O": 67.05, "Si": 1.98, "Ta": 6.26, "Y": 3.95}, "how_its_cells_were_made": "The learned potential PET-MAD-S 1.6 cooled 6 melts of about 99 atoms (starting temperature 4200 to 4500 K) at 93 to 99 K/ps, with its pressure corrected to DFT's, to 45% of their starting temperature, and then to 300 K in a few ps. VASP, in r²SCAN+rVV10 without spin, then relaxed each glass's atoms and volume at 0 K. Springs kept the hot anions from pairing. So fast a quench leaves more disorder than a real glass has, and the composition may really crystallise or unmix.", "cells": 6, "density": {"method": "The volume that VASP's r²SCAN+rVV10 gave after the learned potential's quench.", "known_error": "It was 4% from the measured density (root mean square) in 45 oxide glasses and dense films.", "g_per_cm3": 8.31}, "thermal_conductivity": {"method": "Calculated by the harmonic theory of Allen and Feldman, in r²SCAN+rVV10 without spin, by our plane-wave PAW DFT code. That relaxed each cell's atoms again at its volume, to 0.003 eV/Å, and found its force constants by perturbation theory, at 500 eV and Γ. They were interpolated to 4×4×4 wavevectors, with the long-ranged forces of the Born charges. A mode's diffusivity sums its couplings to the others by the heat flux, and we gave that sum's delta function a Gaussian's standard deviation of 1.1 to 1.2 meV, which is four spacings of the lower half of the modes. The modes have Bose–Einstein statistics, and the structure is frozen at every temperature. Anharmonicity, the long free paths of sound waves, any electrons' heat and a film's interfaces are left out.", "known_error": "It usually reads low, and it failed its check on films. For about 55 bulk oxide glasses at room temperature, it gave a median 0.8 of the measured value, and 0.65 to 1.1 for eight in ten. About a quarter of those were measured as diffusivities, which we multiplied by our own heat capacities. For 19 oxide and nitride films the median was 0.8 too, but that range was 0.5 to 1.6, and it predicted the changes between one laboratory's films no better than assuming none. In–Zn and In–Ga–Zn oxides read 0.45 to 0.75, and no oxide of Hf or Zr could be checked. Other temperatures are nearly unchecked, and the cold values can be much lower still, as Si₃N₄'s was at 100 K.", "numerical_tests": "In tests on three to fourteen oxide cells each, other k-points, a higher cutoff or HSE06 moved the value at 300 K by under 2%. Twice the atoms moved Al₂O₃'s by 2%, and SiO₂'s by −1 ± 8%. VASP's force constants, with our own sum, agreed within 3% in two cells.", "cautions": ["Some of these results are doubtful; see the notes after them."], "at_300_k_w_per_m_k": 0.787, "its_standard_error_over_the_cells": 0.01, "by_cell_at_300_k_w_per_m_k": {"1": 0.815, "2": 0.765, "3": 0.801, "4": 0.794, "5": 0.744, "6": 0.804}, "thermal_diffusivity_at_300_k_mm2_per_s": 0.321, "by_temperature_w_per_m_k": {"100 K": 0.395, "150 K": 0.54, "200 K": 0.649, "250 K": 0.729, "300 K": 0.787, "400 K": 0.861, "500 K": 0.902, "600 K": 0.928}, "notes_on_the_results": {"cautions": ["In cell 1, some interpolated modes away from Γ are imaginary, and are left out."]}}, "minimum_thermal_conductivity": {"method": "Cahill and Pohl's formula, for comparison, with the speeds of sound from Voigt's averages of VASP's r²SCAN+rVV10 elastic constants. For those a learned potential proposed how the ions follow a strain.", "known_error": "For about 75 oxides and nitrides, the value at 300 K was a median 1.0 times the measured one, and 0.7 to 1.6 for eight in ten. Such cells' Young's moduli average about a fifth under the measured ones, so the speeds are probably a tenth low.", "longitudinal_and_transverse_speeds_km_per_s": [4.64, 2.36], "at_300_k_w_per_m_k": 0.87, "at_high_temperature_w_per_m_k": 0.96}, "thermodynamics": {"method": "Our harmonic sums over the same r²SCAN+rVV10 modes of our DFT code, at constant volume.", "known_error": "They weren't checked against measurements. They leave out anharmonicity, expansion, the glass transition and the configurational entropy.", "heat_capacity_j_per_g_k": {"100 K": 0.125, "150 K": 0.185, "200 K": 0.233, "250 K": 0.268, "300 K": 0.295, "400 K": 0.329, "500 K": 0.35, "600 K": 0.362}, "vibrational_entropy_at_300_k_j_per_k_and_mole_of_atoms": 20.1, "zero_point_energy_mev_per_atom": 70.0}, "vibrations": {"method": "Our sums over the same harmonic r²SCAN+rVV10 modes and Allen–Feldman diffusivities of our DFT code, with the cells pooled. A participation ratio is 1 where all atoms share a mode's energy equally.", "known_error": "They weren't checked against measurements. In four cells of various glasses, VASP's wavenumbers agreed within about 5 cm⁻¹ (root mean square). So small a cell describes the lowest band poorly, and overstates a localised mode's participation ratio.", "columns": ["per cent of the modes", "their mean diffusivity in mm²/s", "per cent of the conductivity at 300 K", "their mean participation ratio at Γ", "per cent of the infrared intensity at Γ, by the Born charges of every cell"], "by_wavenumber_per_cm": {"0 to 100": [10.0, 0.522, 21.6, 0.23, 0.8], "100 to 200": [18.9, 0.354, 26.7, 0.3, 4.5], "200 to 300": [15.6, 0.261, 15.1, 0.36, 15.0], "300 to 400": [13.1, 0.273, 11.9, 0.33, 22.8], "400 to 500": [12.9, 0.278, 10.3, 0.3, 20.1], "500 to 600": [10.9, 0.267, 7.1, 0.28, 14.8], "600 to 700": [7.4, 0.302, 4.4, 0.24, 9.8], "700 to 800": [5.8, 0.26, 2.4, 0.21, 4.6], "800 to 900": [3.1, 0.103, 0.4, 0.09, 3.2], "900 to 1000": [1.6, 0.055, 0.1, 0.06, 2.5], "1000 to 1100": [0.6, 0.044, 0.0, 0.03, 1.5], "1100 to 1200": [0.1, 0.048, 0.0, 0.03, 0.3]}}, "dielectric_response": {"method": "Perturbation theory in r²SCAN+rVV10 by our DFT code, on a shifted 2×2×2 mesh, with the ions' part from the harmonic modes at Γ. One soft mode can dominate that part in a cell, so these are medians over every cell.", "known_error": "These weren't themselves checked against measurements. In 356 oxide cells both constants were a median 2% above those of a method in VASP, whose static constant erred by about 25% against measured oxides. That one was 1.6 to 1.8 times too high for five of nine films with much La or Zr, and only 0.4 to 0.6 of the four highest measured constants, those of Nb₂O₅, SrTa₂O₆, LaLuO₃ and a bismuth borate.", "electronic_dielectric_constant": 4.23, "static_dielectric_constant": 18.7, "mean_born_charges_e": {"Hf": 4.99, "O": -2.43, "Si": 3.6, "Ta": 5.69, "Y": 4.06}}, "run_times": ["r²SCAN+rVV10 relaxation, perturbation theory with a field and Allen–Feldman sums in our DFT code, 6 runs (97 to 101 atoms): 523 to 805 s each on 16 vCPUs (AMD EPYC)."]}